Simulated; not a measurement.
{"fragment": "C2", "formula": "C2", "face": "ZrSi₂(021)", "about": "Part of a network of reactions for the thermal atomic layer deposition of ZrSi2 on itself. The slab was cut from the crystal at rev-vdW-DF2's lattice (a = 3.698, b = 14.789, c = 3.674 Å), and is 8.9 Å thick, with its lowest 56% of atoms held and Si outermost. In rev-vdW-DF2 it had the lowest surface energy, by only 2.8%, of 36 endings of 9 low-index faces that aren't polar, each in its smallest cell, at chemical potentials midway between those of the film's equilibria with its two neighbouring solids. In rev-vdW-DF2's tests of this slab with Cl, CO and an adatom, a finer k-mesh than the energies' moved an energy of adsorption by up to 0.02 eV (1.3%), a wider cell (where the site was the same) by 0.03 eV (2.3%), and more held layers by 0.10 eV (7.1%), where the percentages are of those energies' mean size. By rev-vdW-DF2's static energies this ending would take up more Si even at the film's Si-poor limit, so a lone fragment here binds to a face that would probably be partly covered.", "method": "Plane-wave PAW DFT. rev-vdW-DF2 made the structures and vibrations, from starts that learned potentials proposed, and r²SCAN+rVV10, optB88-vdW and RPBE are single points on those structures. optB88-vdW is close kin to rev-vdW-DF2, so their agreement shows little, and RPBE has no dispersion, so it binds large fragments too weakly. A star marks what is adsorbed. Each fragment is alone in its cell on a clean face, where a film that grows is crowded and rough. Energies are electronic, with no zero-point energy unless they say so. The slab is Zr18Si36, with its lowest 30 atoms held, in a cell of 0.92 nm² by 22.5 Å, with a dipole correction. Its k-mesh is 2×2 shifted for structures and 3×3 for energies, which are extrapolated from a Gaussian smearing of 0.2 eV. Each energy had a search for lower electronic states. rev-vdW-DF2's also tested for a magnet, and the other methods have spin only where it found one. Free molecules and solids were relaxed in rev-vdW-DF2 too, in cells and meshes of their own, and each method has one cutoff for them and the slab. Atoms count as bonded within 1.22 times the sum of their covalent radii plus 0.1 Å, and hollows of different stacking aren't told apart. Wavenumbers are with the slab held still, so by the reduced mass the stretch of a bond to one of its atoms is too low, by up to about half where that atom is much the lighter.", "search": "The learned potential PET-MAD relaxed 40 starts, which were made by docking it at random sites. It then tried 16 changes to the lowest. Another learned potential relaxed 48 more starts. DFT relaxed 2 of the proposed structures.", "known_errors": ["Against 9 binding energies of H, O and small molecules on Ru, Rh and Ir, derived from measurements, the mean absolute error was 0.33 eV (29% of the mean size) in rev-vdW-DF2, 0.49 (43%) in r²SCAN+rVV10, 0.33 (29%) in optB88-vdW and 0.29 (25%) in RPBE. In rev-vdW-DF2, all of them were too strong. RPBE's error is mostly that of NH₃ and two alkanes, which it binds too weakly or not at all. In rev-vdW-DF2, 7 differences between them of over 0.2 eV (0.61 on average) were 25% off, and 100% had the right sign. So rev-vdW-DF2 missed our pass mark (0.2 eV and 25%, with differences under 50% off and 85% right in sign). Trends between faces are barely tested. No measured case had a halogen, a precursor or a large ligand, or was on Mo or a compound.", "No measured case had B, Si, P, a bare cluster or a C–C scission, and the error in an energy of formation grows with each atom.", "A random 75 early fragments were searched again, about three times as hard and from another seed. In rev-vdW-DF2 that found a state over 0.1 eV lower (3% of a mean formation energy) in 6 of them, by at most 0.8 eV. The larger ones among them had had about 50 to 65 starts on PET-MAD, where later ones have 112."], "formation_energy_eV": {"reaction": "2 CH4(g) → C2* + 4 H2(g)", "rev-vdW-DF2": 3.23, "r²SCAN+rVV10": 3.5, "optB88-vdW": 3.15, "RPBE": 3.9, "range": "0.75 eV, 22% of their mean size (0.35 eV without RPBE)", "signs": "agree"}, "formation_energy_per_atom_eV": {"rev-vdW-DF2": 1.61, "r²SCAN+rVV10": 1.75, "optB88-vdW": 1.58, "RPBE": 1.95}, "in_rev-vdW-DF2": {"bonded": "C to 1 Si and 2 Zr (×2)", "bonds_to_the_slab_Å": {"C1–Si(s)": [1.75], "C1–Zr(s)": [2.52, 2.53], "C2–Si(s)": [1.76], "C2–Zr(s)": [2.56, 2.56]}, "own_bonds_Å": {"C1–C2": 1.28}, "bader_charge_e": -2.3, "bader_charges_e": {"C1": -1.2, "C2": -1.1}, "work_function_eV": {"clean": 4.95, "with_it": 4.8}, "d_band_centre_of_the_bonded_atoms_when_clean_eV": 1.29, "largest_move_of_a_slab_atom_Å": 0.47, "wavenumbers_cm-1": "245 316 316 365 748 1738", "poses_and_their_eV_above_it_on_the_structures_mesh": [["C to 1 Si and 2 Zr (×2)", 0.0], ["C to 1 Si and 2 Zr; C to 1 Si and 1 Zr", 0.36]], "structure_Å": "C1 0.00 0.00 0.37; C2 1.05 -0.71 0.56; Zr(s) 1.68 1.04 -1.21; Zr(s) -0.32 -1.95 -1.21; Si(s) -1.29 0.87 -0.43; Si(s) 2.49 -1.67 0.18"}, "run_times": ["a search for a fragment's poses with the learned potential PET-MAD (56 atoms): 124 s on 16 vCPUs (Intel Xeon).", "relaxations with a learned potential, and not DFT (56 atoms): 4 s on one shared H100.", "rev-vdW-DF2 relaxation of a slab, 3 runs (54 to 56 atoms): 18 to 42 s each on 16 vCPUs (AMD EPYC, Intel Xeon).", "rev-vdW-DF2 single point on a slab, with a search for lower electronic states, 3 runs (54 to 56 atoms): 11 to 236 s each on 16 vCPUs (AMD EPYC, Intel Xeon).", "r²SCAN+rVV10 single point on a slab, with a search for lower electronic states, 2 runs (54 to 56 atoms): 40 to 73 s each on 16 vCPUs (AMD EPYC).", "optB88-vdW single point on a slab, with a search for lower electronic states, 2 runs (54 to 56 atoms): 20 to 50 s each on 16 vCPUs (AMD EPYC, Intel Xeon).", "RPBE single point on a slab, with a search for lower electronic states, 2 runs (54 to 56 atoms): 12 to 21 s each on 16 vCPUs (AMD EPYC).", "rev-vdW-DF2 force constants of an adsorbate by finite differences in the DFT code (56 atoms): 79 s on 16 vCPUs (AMD EPYC)."]}